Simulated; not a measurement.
{"material": "amorphous Ga₀.₉Ca₀.₁O₁.₄₅ on GaN", "family": "amorphous insulators on GaN and silicon carbide", "design": {"channel": "GaN", "host": "Ga", "guest": "Ca", "share": 0.1, "nitrogen": 0}, "what": "band alignment of amorphous Ga₀.₉Ca₀.₁O₁.₄₅ on GaN(0001)", "method": "The line-up is the mean of 10 stacks in r²SCAN, and the insulator's edges are the median of 6 vibrating cells in dielectric-dependent PBE0. All were quenched with the learned potential PET-MAD. The channel's edges are HSE06's, with spin–orbit coupling. The code is our DFT code, but for the channel's lattice and spin–orbit shift and the permittivity, which are VASP's. The interfaces are abrupt, with no interlayer. A stack has a gap if r²SCAN gives it over 0.3 eV at its one k-point. The others are averaged in, and the barriers are unsound if they are the majority. The optical permittivity is from r²SCAN in VASP.", "check_against_measurements": {"summary": "Barriers for holes were compared with 18 photoemission values from three groups, mostly of simple oxides on GaN. A change of insulator within one group's values was 0.63 eV off, against 1.03 eV for predicting no change, but among the metal oxides alone it was hardly better than predicting no change. Barriers for electrons failed the same check (1.6 eV off, no better than no change), and oxynitrides, the interface's own dipole and the other properties are unchecked.", "properties": {"barrier for holes": {"bar": "missed, with an error in a change of 0.63 eV, where 0.5 was allowed and predicting no change gives 1.03", "least_change_taken_as_resolved": "0.65 eV"}}, "failed": {"barrier for electrons": "an error in a change of 1.63 eV, against a bar of 0.50 and 1.60 for predicting no change"}}, "known_limit": "Against 12 measured cases on GaN and SiC, ten of this method's conduction edges were within about 0.8 eV, as often high as low. MgO's was about 3 eV too low, and that of an oxide of Al and Ti 1.5 eV too high. So a change in the barrier for electrons between insulators was no better than predicting none.", "caveats": ["By our own rule, a cell is partly crystallised if its cations' strongest Bragg peak is over half a perfect crystal's. Glassy ones have 0.15 to 0.4 of it, and some lie between.", "The hybrid's gaps of these glasses can miss those of real films by about 2 eV either way. Silica's is 9.9 eV against a measured 8.9 (Afanas'ev and Stesmans, 2000), and MgO's barriers on GaN are 2.3 eV for holes and 0.1 for electrons, against a measured 1.2 and 2.8 (Supardan and colleagues, 2019)."], "against_photoemission": "This very pair wasn't compared. In the check's Ga₂O₃ on GaN, the insulator's conduction edge over the channel's valence edge is 0.38 eV below one group's measured value, and the barrier for holes is within 0.1 eV of one group's measured value. This design may miss by another amount.", "percent_of_stacks_with_a_gap": 100.0, "channel_gap_ev": 3.154, "values": {"electron_barrier_ev": 0.404, "hole_barrier_ev": 1.304, "insulator_gap_ev": 4.862, "density_g_cm3": 4.794, "optical_permittivity": 3.348}, "standard_errors_of_sampling": {"electron_barrier_ev": 0.113, "hole_barrier_ev": 0.12, "insulator_gap_ev": 0.039, "density_g_cm3": 0.049, "optical_permittivity": 0.026}, "partly_crystallised_but_counted_with_the_rest": {"stacks": "0 of 10", "cells_of_the_glass": "0 of 6"}, "definitions": "The barrier for holes is the channel's valence edge less the insulator's, and that for electrons is the insulator's conduction edge less the channel's. By our own rule, the glass's valence edge passes over one filled level for every 20 anions, which in oxides usually puts it 0.2 to 0.7 eV under the highest, and with nitrogen can put it further. Its conduction edge passes over up to as many empty levels that are spread over fewer than ten atoms.", "run_times": ["r²SCAN and HSE06 on the channel's crystal in our DFT code (4 atoms): 11 s on 16 vCPUs (Intel Xeon).", "melt, quench and vibrations of the glass with PET-MAD, 6 runs (120 atoms): 2,187 to 2,687 s each on 4 vCPUs (AMD EPYC).", "r²SCAN relaxation of the glass in our DFT code, 6 runs (120 atoms): 238 to 759 s each on 16 vCPUs (AMD EPYC, Intel Xeon).", "levels of the glass in our DFT code, once with HSE06 and twice with dielectric-dependent PBE0, 6 runs (120 atoms): 521 to 837 s each on 16 vCPUs (AMD EPYC, Intel Xeon).", "melt and quench of the insulator on the channel with PET-MAD, 10 runs (302 atoms): 956 to 1,864 s each on 16 vCPUs (AMD EPYC, Intel Xeon).", "r²SCAN relaxation of the stack in our DFT code, 10 runs (392 atoms): 348 to 717 s each on 16 vCPUs (AMD EPYC, Intel Xeon)."]}